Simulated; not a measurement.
{"formula": "C16H32N6NiO14", "space_group": "P-1", "property": "refractive index and optical absorption", "method": {"name": "r²SCAN+rVV10 by independent particles, moved to HSE06's gap, without excitons, local fields, phonons or spin–orbit coupling", "program": "dft", "known_error": "We have no test on magnets, and in our tests on 54 other crystals with direct gaps over 1.2 eV, it missed the refractive index measured below the gap by 3% on average."}, "notes": ["In a magnet one shift for all transitions is crude, and those within an ion's own shell, which colour many such crystals, are missing.", "The onsets share the error of HSE06's gap. In our tests on 44 magnetic insulators of 3d metals, HSE06 missed the measured gap, mostly an edge of absorption, by 0.7 eV on average, and was usually too wide.", "Coordinates of k are in the reciprocal axes of the conventional cell.", "The remaining notes are on the crystal's structure and ground state.", "Without a U, the gap in r²SCAN+rVV10 of a compound with moments on an open d shell can be several times too narrow.", "r²SCAN+rVV10 can choose the wrong magnetic order, or give one to a crystal that really has none."], "caution": "The crystal's structure or ground state is in some doubt; see the notes after the results.", "values": {"refractive_index_at_long_wavelengths": 1.67, "electronic_permittivity": 2.8, "refractive_index_at_589_nm": 1.71, "refractive_index_at_589_nm_by_polarisation": {"at 24° from a": 1.52, "at 26° from c": 1.78, "at 51° from b": 1.8}, "birefringence_at_long_wavelengths": 0.246, "birefringence_at_589_nm": 0.276, "abbe_number": 29, "onset_of_direct_absorption_at_1_per_μm_eV": 4.45, "onset_above_band_gap_eV": 0.23, "onset_of_direct_absorption_at_10_per_μm_eV": 4.79, "direct_absorption_at_589_nm_per_μm": 0, "efficiency_of_an_ideal_solar_cell_0.5_μm_thick_by_direct_absorption_percent": 0.0}, "structure": {"cell": {"a": 7.442, "b": 8.696, "c": 9.721, "alpha": 108.58, "beta": 96.26, "gamma": 96.19}, "sites": [["N", "2i", 0.0184, 0.1295, 0.3197], ["N", "2i", 0.0626, 0.1686, 0.2074], ["N", "2i", 0.0848, 0.2559, 0.4419], ["H", "2i", 0.0363, 0.3688, 0.6539], ["H", "2i", 0.0563, 0.8421, 0.4267], ["H", "2i", 0.1422, 0.7344, 0.0121], ["H", "2i", 0.2032, 0.8793, 0.1629], ["H", "2i", 0.2189, 0.3805, 0.062], ["H", "2i", 0.2573, 0.1366, 0.8892], ["H", "2i", 0.242, 0.4762, 0.8629], ["H", "2i", 0.2816, 0.5799, 0.6144], ["H", "2i", 0.3137, 0.9693, 0.8996], ["H", "2i", 0.3198, 0.6477, 0.8515], ["H", "2i", 0.3355, 0.0313, 0.402], ["H", "2i", 0.3894, 0.6545, 0.2121], ["H", "2i", 0.4187, 0.7519, 0.4815], ["H", "2i", 0.4955, 0.9468, 0.3373], ["H", "2i", 0.445, 0.149, 0.0908], ["H", "2i", 0.5043, 0.8702, 0.7597], ["Ni", "1a", 0, 0, 0], ["C", "2i", 0.0625, 0.2496, 0.5858], ["C", "2i", 0.1602, 0.3237, 0.2558], ["C", "2i", 0.1766, 0.3812, 0.4094], ["C", "2i", 0.2269, 0.1996, 0.661], ["C", "2i", 0.2351, 0.4219, 0.1806], ["C", "2i", 0.2692, 0.536, 0.4958], ["C", "2i", 0.3281, 0.5747, 0.2655], ["C", "2i", 0.3451, 0.6305, 0.4204], ["O", "2i", 0.1019, 0.83, 0.0815], ["O", "2i", 0.2585, 0.0663, 0.9523], ["O", "2i", 0.2649, 0.2655, 0.7978], ["O", "2i", 0.2209, 0.5898, 0.8819], ["O", "2i", 0.3086, 0.0935, 0.5827], ["O", "2i", 0.385, 0.9907, 0.3093], ["O", "2i", 0.4501, 0.8266, 0.8304]], "relaxed_in": "r²SCAN+rVV10", "starting_structure": "a measured one from the Crystallography Open Database"}, "ground_state": {"method": "r²SCAN+rVV10", "program": "dft", "energy_above_hull_meV_per_atom": 151, "magnetic_order": "ferromagnetic", "kind_of_order_is_decided_in_this_method": false}, "notes_on_the_results": {"notes": ["Every transition is moved up by 1.31 eV, which makes the least direct gap 4.33 eV, as in HSE06. The band gap in HSE06 is 4.21 eV, and without a phonon or the flip of a spin nothing is absorbed between the two.", "The transition across r²SCAN+rVV10's least direct gap, at the zone-boundary point k = (0, 0, 0.5), is forbidden or nearly so: its Kane energy 2|p|²/m is under 0.01 eV. The first transition at that point whose mean Kane energy is 1 eV or more lies 0.64 eV higher.", "Some polarisation reaches 1 per μm at 4.44 eV, and at 5.47 eV all of them do, a spread of 1.03 eV. The first polarisation lies at 28° from c and the last at 31° from a, 72° apart.", "Up to 11 eV, the mean ε₂, smoothed by 0.1 eV, has peaks of 3.2 at 5.5 eV, 2.0 at 6.7 eV and 1.2 at 9.5 eV.", "The remaining notes are on the crystal's structure and ground state.", "Its volume ends 7% smaller than in the measured structure from which it began. The calculation leaves out thermal and zero-point expansion.", "The magnetic order is undecided, since the lowest states are too close to rank with confidence. The spins lie 7.4 Å or more apart and hardly couple, so they would be paramagnetic at all but the lowest temperatures."]}, "run_times": {"this_property": ["HSE06 single point with band energies (69 atoms, 12 k-points, bands at 6 k-points, spin-polarised): 80 s on 16 vCPUs (AMD EPYC).", "r²SCAN+rVV10 single point with independent-particle optics (69 atoms, 96 k-points, 272 bands, k·p interpolation between the k-points, spin-polarised): 2.4 min on 16 vCPUs (AMD EPYC).", "r²SCAN+rVV10 single point with independent-particle optics (69 atoms, 96 k-points, 1 k-point for the optics, 98 empty bands, spin-polarised): 5.0 min on 16 vCPUs (Intel Xeon).", "Together these used 2.3 vCPU-hours."]}}